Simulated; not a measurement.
{"formula": "Ba3Pt2Bi3", "space_group": "Cmcm", "property": "relaxed structure and formation energy", "method": {"name": "r²SCAN+rVV10", "program": "dft"}, "notes": ["The values with spin–orbit coupling rest on a further run, with no atom moved. All the others leave it out. In our tests on four compounds of Pb, formation energies lay 0.12 eV per atom below measured enthalpies on average without the coupling, and 0.03 below with it.", "The hull is built from a list of measured and predicted phases of these elements, in the same method. Most of those were relaxed by a learned potential and then loosely by DFT, which in a few left the potential's cell as it was.", "In our tests the cohesive energies of 22 transition metals missed by 0.4 eV per atom on average, and a compound carries its elements' errors in proportion.", "Without spin–orbit coupling, which lowers free atoms of Tl, Pb, Bi and Po, the cohesive energy is too high.", "The states at the Fermi level are averaged over about 0.1 eV.", "A label such as Ba1 counts that element's sites, in the structure's order.", "The formation energy is relative to bcc Ba, fcc Pt and rhombohedral Bi.", "Our list of phases has no other structure of this formula, so none was compared."], "values": {"formation_energy_eV_per_atom": -0.897, "energy_above_hull_meV_per_atom": 36, "cohesive_energy_eV_per_atom": 4.22, "band_gap_eV": 0.0, "states_at_fermi_level_per_eV_per_atom": 0.37, "unenhanced_sommerfeld_coefficient_mJ_per_K2_per_mol_of_atoms": 0.87, "density_g_per_cm3": 9.54, "volume_Å3_per_atom": 31.09, "magnetic_order": "none", "formation_energy_with_spin_orbit_eV_per_atom": -0.862, "band_gap_with_spin_orbit_eV": 0.0, "states_at_fermi_level_with_spin_orbit_per_eV_per_atom": 0.39, "dimensions_of_bonding": 3, "is_polar": false, "nearest_neighbours_Å": {"Pt–Bi": 2.79, "Ba–Bi": 3.42}, "neighbours": {"Ba1": "5 Bi (2 at 3.42, 2 at 3.61 and 1 at 3.73 Å), 4 Pt at 3.60 Å and 6 Ba (2 at 4.23 and 4 at 4.26 Å)", "Ba2": "7 Bi at 3.48 to 3.87 Å, 4 Pt (1 at 3.49, 2 at 3.60 and 1 at 3.78 Å) and 4 Ba (1 at 4.16, 1 at 4.23 and 2 at 4.26 Å)", "Pt": "4 Bi (2 at 2.79, 1 at 2.91 and 1 at 2.94 Å) and 6 Ba (1 at 3.49, 4 at 3.60 and 1 at 3.78 Å)", "Bi1": "2 Pt at 2.91 Å (118° apart) and 7 Ba (2 at 3.42, 4 at 3.57 and 1 at 3.73 Å)", "Bi2": "3 Pt (2 at 2.79 and 1 at 2.94 Å), 6 Ba at 3.48 to 3.87 Å and 3 Bi (1 at 3.60 and 2 at 3.80 Å)"}, "lowest_mixture_of_other_formulas": [{"formula": "Ba5Bi4", "space_group": "Cmce", "share_of_atoms": 0.45, "formation_energy_eV_per_atom": -1.187, "structure_is_by_analogy": true}, {"formula": "BaPt2Bi2", "space_group": "P2_1/m", "share_of_atoms": 0.438, "formation_energy_eV_per_atom": -0.691, "structure_is_by_analogy": true}, {"formula": "BaPt2", "space_group": "Fd-3m", "share_of_atoms": 0.113, "formation_energy_eV_per_atom": -0.863, "structure_is_from": "the Materials Project"}], "energy_above_that_mixture_meV_per_atom": 36}, "structure": {"cell": {"a": 4.893, "b": 12.238, "c": 16.617}, "sites": [["Ba", "4c", 0, 0.1294, 0.25], ["Ba", "8f", 0, 0.4176, 0.1094], ["Pt", "8f", 0, 0.2978, 0.6], ["Bi", "4c", 0, 0.825, 0.25], ["Bi", "8f", 0, 0.14, 0.033]], "relaxed_in": "r²SCAN+rVV10", "before_relaxation": {"source": "a calculated one from the Alexandria database", "space_group": "Cmcm", "cell": {"a": 4.952, "b": 12.454, "c": 16.892}, "sites": [["Ba", "4c", 0, 0.1306, 0.25], ["Ba", "8f", 0, 0.4172, 0.1092], ["Pt", "8f", 0, 0.2976, 0.6008], ["Bi", "4c", 0, 0.8251, 0.25], ["Bi", "8f", 0, 0.1416, 0.033]]}}, "notes_on_the_results": {"notes": ["DFT reaches this structure both by itself and after a learned potential has taken the relaxation's first steps. No distortion of lower symmetry was looked for, except any that an order of spins or orbitals brings, so the crystal may be unstable against one.", "No lower state came from starting with parallel or opposed spins."], "on_the_method": {"known_error": "On compounds with a large volume per atom in our tests, it missed measured formation enthalpies by 0.06 eV per atom and volumes by 1.7% on average. Its competing phases and elements may have used any of our builds. Put on one zero, their energies agreed within 0.13 meV per atom in nine of ten, but about one magnetic run in fifty ended in another state."}}, "run_times": {"relaxation_and_ground_state": ["The learned potential PET-MAD, first guess at the structure, which DFT may not use (16 atoms): 16 s on 4 vCPUs (AMD EPYC).", "r²SCAN+rVV10 single point, 8 runs (16 atoms): from 15 s (96 k-points, light settings) to 72 s (80 k-points, spin-polarised, light settings) on 4 vCPUs, summing to 5.7 min.", "r²SCAN+rVV10 single point, 4 runs (spin-polarised, light settings): from 14 s (16 atoms, 80 k-points) to 27 s (32 atoms, 40 k-points) on 16 vCPUs (AMD EPYC), summing to 79 s.", "r²SCAN+rVV10 relaxation (16 atoms, 96 k-points, 8 steps): 32 s on 16 vCPUs (AMD EPYC).", "r²SCAN+rVV10 relaxation (16 atoms, 40 k-points, 5 steps): 44 s on 4 vCPUs (Intel Xeon 6975P-C).", "r²SCAN+rVV10 single point with band energies (16 atoms, 96 k-points, bands at 112 k-points): 75 s on 4 vCPUs (AMD EPYC).", "r²SCAN+rVV10 single point with density of states (16 atoms, 54 k-points, 432-point k-mesh for the density of states): 30 s on 16 vCPUs (AMD EPYC).", "r²SCAN+rVV10+SOC single point with density of states (16 atoms, 54 k-points, 432-point k-mesh for the density of states): 6 s on one H100 GPU.", "Together these used 69 vCPU-minutes and 6 s of an H100."]}}